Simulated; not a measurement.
{"formula": "Mg2C3", "space_group": "C2/m", "property": "lattice thermal conductivity", "of": {"temperature_K": 300}, "method": {"name": "the phonons' Boltzmann equation with three-phonon, four-phonon and isotope scattering, and wave-like tunnelling between branches, on forces from r²SCAN", "program": "The DFT code, phono3py 4.13 and FourPhonon 1.3, with our own scripts for the force constants", "known_error": "In our test of r²SCAN near 300 K on 44 crystals that are bonded in three dimensions, it lay typically 13% above single crystals' measured values and 50% above polycrystals', and one in ten was off by a factor of 2."}, "notes": ["The conductivity is a mean over directions, for the perfect lattice as it is at 0 K, whether or not that survives to this temperature.", "The force constants were fitted to the forces in 218 randomly displaced supercells, with Born charges found by perturbation theory with r²SCAN.", "The strongest bonds set the cubic forces' share, which says little of a loosely held atom.", "The carriers' medians are weighted by the heat that each mode carries, and that of the free path needn't be the product of the other two. These medians follow whichever modes still carry the heat, so more scattering can raise them.", "Branches are counted from the lowest at each wavevector.", "The phonons' mesh has 2,662 wavevectors, and a listed mode's share of the heat is that of all its equivalent wavevectors together. The modes nearest Γ also stand for the longer waves that the mesh misses, so their shares, and those of the lowest frequencies, depend on the mesh.", "Tunnelling between branches is in the conductivity, and is left out of the shares of the heat and of the medians.", "The grains' walls are taken to scatter every phonon. The values by axis within one grain have the bulk crystal's tunnelling.", "An element's sites are numbered in the order in which the structure lists them.", "Wavevectors q are in the reciprocal axes of the conventional cell.", "The remaining notes are on the crystal's structure and ground state.", "The gap in r²SCAN is typically 20 to 30% too narrow, by our tests."], "caution": "The crystal's structure or ground state is in some doubt; see the notes after the results.", "values": {"conductivity_W_per_m_K": 14, "conductivity_by_axis_W_per_m_K": {"a": 15, "b": 13, "c": 14}, "principal_conductivities_W_per_m_K": [12, 13, 18], "isotopically_pure_conductivity_W_per_m_K": 15, "conductivity_in_100_nm_grains_W_per_m_K": 10, "conductivity_by_axis_within_one_100_nm_grain_W_per_m_K": {"a": 11, "b": 9.0, "c": 9.8}, "frequency_below_which_heat_is_carried_in_100_nm_grains_cm-1": {"50%": 175, "90%": 324}, "percent_of_heat_by_the_lowest_three_branches_in_100_nm_grains": 68, "lattice_thermal_diffusivity_mm2_per_s": 5.5, "isochoric_heat_capacity_MJ_per_m3_K": 2.62, "heat_carriers": {"median_free_path_nm": 21, "median_speed_km_per_s": 5.0, "median_lifetime_ps": 3.6, "percent_of_heat_capacity_that_carries_half_the_heat": 1.8}, "frequency_below_which_heat_is_carried_cm-1": {"50%": 132, "90%": 303}, "percent_of_heat_by_frequency_cm-1": {"0 to 50": 14, "50 to 100": 22, "100 to 150": 19, "150 to 200": 14, "200 to 250": 10, "250 to 300": 9, "300 to 350": 6, "over 350": 5}, "percent_of_heat_by_branch": {"1": 25, "2": 28, "3": 24, "4": 5, "5": 4, "6": 5, "7 to 15": 9}, "modes_that_carry_the_most_heat": [{"branch": 1, "at": "q = (1/11, 0, 0)", "equivalent_wavevectors": 2, "frequency_cm-1": 39, "speed_km_per_s": 5.9, "lifetime_ps": 110, "percent_of_heat": 2.9}, {"branch": 2, "at": "q = (0, 1/11, 0)", "equivalent_wavevectors": 2, "frequency_cm-1": 40, "speed_km_per_s": 6.1, "lifetime_ps": 95, "percent_of_heat": 2.8}, {"branch": 3, "at": "q = (0, 0, 1/11)", "equivalent_wavevectors": 2, "frequency_cm-1": 64, "speed_km_per_s": 12, "lifetime_ps": 19, "percent_of_heat": 1.9}, {"branch": 1, "at": "q = (0, 0, 1/11)", "equivalent_wavevectors": 2, "frequency_cm-1": 29, "speed_km_per_s": 7.2, "lifetime_ps": 45, "percent_of_heat": 1.6}, {"branch": 3, "at": "q = (1/11, 1/11, 0)", "equivalent_wavevectors": 4, "frequency_cm-1": 84, "speed_km_per_s": 8.9, "lifetime_ps": 16, "percent_of_heat": 1.6}, {"branch": 3, "at": "q = (0, 1/11, 1/11)", "equivalent_wavevectors": 4, "frequency_cm-1": 79, "speed_km_per_s": 9.2, "lifetime_ps": 14, "percent_of_heat": 1.6}, {"branch": 1, "at": "q = (0, 1/11, 0)", "equivalent_wavevectors": 2, "frequency_cm-1": 33, "speed_km_per_s": 5.0, "lifetime_ps": 78, "percent_of_heat": 1.6}, {"branch": 3, "at": "q = (1/11, 0, 0)", "equivalent_wavevectors": 2, "frequency_cm-1": 61, "speed_km_per_s": 11, "lifetime_ps": 15, "percent_of_heat": 1.4}], "heat_capacity_weighted_anharmonic_linewidth_percent_of_frequency": 1.6, "cubic_forces_at_classical_thermal_displacements_percent_of_harmonic": 16, "four_phonon_percent_of_heat_carrying_phonons_scattering": 9, "tunnelling_percent_of_conductivity": 2}, "structure": {"cell": {"a": 4.773, "b": 4.678, "c": 5.012, "beta": 104.31}, "sites": [["Mg", "4i", 0.3083, 0, 0.6984], ["C", "2a", 0, 0, 0], ["C", "4i", 0.1957, 0, 0.2386]], "relaxed_in": "r²SCAN", "starting_structure": "a calculated one from the Materials Cloud three-dimensional crystals database, as copied in the data set Massive Atomic Diversity"}, "ground_state": {"method": "r²SCAN", "program": "dft", "energy_above_hull_meV_per_atom": 112, "magnetic_order": "none"}, "notes_on_the_results": {"notes": ["The direction of the lowest principal value lies 27° from c.", "The conductivity would be 11% higher without four-phonon scattering, and 1% lower in the relaxation-time approximation.", "Our own correction for the longest sound waves, which phono3py's mesh samples poorly, gives 10% of the conductivity.", "By the fitted force constants, the lowest optical mode at Γ is 232 cm⁻¹, moving the atoms mostly along b, with 92% of its kinetic energy on Mg; and the lowest mode of the waves that double the cell, at q = (0, 0, 1/2), is 128 cm⁻¹, moving the atoms mostly along b, with 85% of its kinetic energy on Mg and 15% on C (15% on C2).", "A separate calculation of its harmonic spectrum, by frozen waves, found no imaginary mode at its own wavevectors.", "The remaining notes are on the crystal's structure and ground state.", "Another structure of this formula, one from the Materials Project in space group Pnnm, lies 53 meV per atom below the crystal."]}, "run_times": {"this_property": ["Drawing of randomly displaced supercells: 1 s on 4 vCPUs (AMD EPYC).", "r²SCAN single point, 218 runs: from 7 s (20 atoms, 3×3×3 k-mesh) to 20 s (30 atoms, 18 k-points) on 4 vCPUs (AMD EPYC), summing to 41 min.", "r²SCAN single point, 4 runs (30 atoms): from 9 s (48 k-points) to 12 s (63 k-points) on 16 vCPUs (AMD EPYC), summing to 42 s.", "r²SCAN DFPT permittivity and Born charges with their ground state (5 atoms, 288 k-points, further k-points of its own for the field's response): 10 s on 16 vCPUs (AMD EPYC).", "phono3py and FourPhonon, phonon Boltzmann transport with three-phonon scattering and randomly sampled four-phonon processes, after a fit of force constants to given forces (5 atoms, 2,662 three-phonon q-points): 6.5 min on 16 vCPUs (Intel Xeon).", "Together these used 4.7 vCPU-hours."]}}